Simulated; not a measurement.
{"formula": "Cu2GeSe3", "space_group": "Imm2", "property": "vacancy", "of": {"defect": "Se vacancy", "site": ["Se", "2b", 0, 0.5, 0.255], "charge": 0}, "method": {"name": "r²SCAN supercell, relaxed in a fixed cell", "program": "dft", "known_error": "In 25 pure metals the vacancy's energy was 0.3 eV from the measured one on average and up to 1.1 eV off; no alloy or metallic compound was checked, and of magnetic compounds only two oxides, whose O vacancies were 0.3 and 0.9 eV too high."}, "notes": ["It is in a supercell of 48 atoms that repeats every 9.7 Å.", "In the compound the chemical potential of Se is at most its element's, and wherever it is lower, the vacancy costs less by as much.", "An element's sites are numbered in the order in which the structure lists them.", "The remaining notes are on the crystal's structure and ground state.", "r²SCAN puts Cu's and Ag's filled d levels too high, so such a compound's gap is typically 0.6 to 1.1 eV too narrow, and can close."], "values": {"formation_energy_with_its_atom_put_in_its_element_eV": 1.56, "the_same_with_no_atom_moved_eV": 2.59, "element_as": "trigonal Se (space group P3_121)", "change_of_net_moment_muB": 0.0}, "structure": {"cell": {"a": 3.986, "b": 11.727, "c": 5.537}, "sites": [["Cu", "4d", 0, 0.3327, 0], ["Ge", "2a", 0, 0, 0.0293], ["Se", "2b", 0, 0.5, 0.255], ["Se", "4d", 0, 0.1699, 0.2629]], "relaxed_in": "r²SCAN", "starting_structure": "a calculated one from the Materials Project"}, "ground_state": {"method": "r²SCAN", "program": "dft", "energy_above_hull_meV_per_atom": 12, "magnetic_order": "none"}, "notes_on_the_results": {"notes": ["Of the sites that DFT relaxed, the cheapest is Se1.", "Relaxing moves the nearest atoms: 2 Cu by 0.51 Å outwards on average; 2 Ge by 0.43 Å inwards on average. The distances that shorten by 0.4 Å or more, to under 3.6 Å, are 4 Cu–Cu from 3.92 to 3.51 Å and 1 Ge–Ge from 3.99 to 3.38 Å.", "A learned potential (PET-OMat) gave DFT its first guesses. It also pushed the atoms around this vacancy to look for other minima, and the lowest that it reached in that way led DFT to a higher form. From the undistorted crystal, DFT reached the same energy. Also relaxed: Se2, 0.16 eV higher (its largest move is Cu's 0.55 Å and its shortest new contact is Cu–Ge at 3.42 Å); Se1 from a pushed guess, 0.33 eV higher (its largest move is Cu's 1.26 Å and its shortest new contact is Cu–Ge at 2.55 Å). That comparison is only on the relaxation's coarser k-points."]}, "run_times": {"this_property": ["The learned potential PET-OMat, relaxations of a supercell with a vacancy (47 atoms, 2 defect positions): 39 s on 16 vCPUs (Intel Xeon).", "r²SCAN relaxation in a fixed cell, 7 runs (16 k-points): from 48 s (48 atoms, 5 steps) to 2.2 min (47 atoms, 10 steps) on 16 vCPUs (AMD EPYC), summing to 8.8 min.", "r²SCAN single point, 16 runs: from 34 s (6 atoms, 1,152 k-points) to 2.6 min (47 atoms, 144 k-points) on 16 vCPUs (AMD EPYC), summing to 21 min.", "r²SCAN single point (6 atoms, 128 k-points): 10 s on 4 vCPUs (AMD EPYC).", "Together these used 8.1 vCPU-hours.", "Its runs, timed or not, include those on the perfect crystal, but not any shared ones behind its element's energy."]}}